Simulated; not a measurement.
{"step": "Al(CH3)2Cl* → Al(CH3)2* + Cl*", "covered_by": "Al*, 23 in the cell, or 15.7 a nm²", "face": "θ-CuAl₂(001)", "about": "Part of a network of reactions for the thermal atomic layer deposition of CuAl2 on itself. The slab was cut from the crystal at rev-vdW-DF2's lattice (a = 6.044, c = 4.870 Å), and is 7.1 Å thick, with its lowest 55% of atoms held and Al outermost. In rev-vdW-DF2 it had the lowest surface energy of 29 endings of 9 low-index faces that aren't polar, each in its smallest cell, at chemical potentials midway between those of the film's equilibria with its two neighbouring solids. In rev-vdW-DF2's tests of this slab with Cl, CO and an adatom, a finer k-mesh than the energies' moved an energy of adsorption by up to 0.07 eV (5.8%), a wider cell (where the site was the same) by 0.02 eV (1.8%), and more held layers by 0.10 eV (8.0%), where the percentages are of those energies' mean size. The film is taken to be this form of the crystal, though it may grow in another, or be amorphous.", "method": "Plane-wave PAW DFT in our DFT code. rev-vdW-DF2 made the structures and vibrations, from starts that learned potentials proposed, and r²SCAN+rVV10, optB88-vdW and RPBE are single points on those structures. optB88-vdW is close kin to rev-vdW-DF2, so their agreement shows little. RPBE has no dispersion, so it binds large fragments too weakly, to the slab and to each other. A star marks what is adsorbed. Energies are electronic, with no zero-point energy unless they say so. PET-MAD ran with D3 dispersion. The slab is Al64Cu24, with its lowest 48 atoms held, in a cell of 1.46 nm² by 27.5 Å, with a dipole correction. Its k-mesh is 3×3 for structures and 3×3 for energies, which are extrapolated from a Gaussian smearing of 0.2 eV. Each energy had a search for lower electronic states. rev-vdW-DF2's also tested for a magnet, and the other methods have spin only where it found one. In a bond or a structure the slab's atoms are marked (s) and the layer's (l), and z is from the slab's highest atom under the layer alone. Atoms count as bonded within 1.22 times the sum of their covalent radii plus 0.1 Å, and hollows of different stacking aren't told apart. Wavenumbers are with the slab held still, so by the reduced mass the stretch of a bond to one of its atoms is too low, by up to about half where that atom is much the lighter. The layer is held still too, so the stretch of a heavy atom's bond to one of its light atoms can be several times too low. The layer serves as the surface. Its atoms stay near their places in the lowest arrangement found in which all touch the slab, and none of the slab's moves by over about 1.8 Å. Each energy is taken against that layer alone. Whatever the equation names is added to the whole layer. Whether such a layer would form, or last at a process's temperature, isn't tested here. Each reactant and product is at its lowest found, in a cell of its own with the whole layer.", "the_layer_alone_in_rev-vdW-DF2": {"copies_by_their_bonds": {"Al to 4 Al and 1 Cu": 7, "Al to 1 Al": 6, "Al to 2 Al": 5, "Al to 3 Al": 3, "no bond to the slab": 2}, "contacts_of_bonding_length_between_copies": {"Al–Al": 59}}, "search": "The learned potential PET-MAD began 18 scans and 40 guesses with the bonds half made, and refined the lowest. DFT tried 3 of its lowest paths, and a lower one may exist. Moves between sites are taken to be faster than the step.", "known_errors": ["Against 15 barriers of small molecules on Ru, Rh, Ir and NiAl, derived from measurements (three are those of functionals that match molecular beams, one of them RPBE), the mean absolute error was 0.41 eV (46% of the mean size) in rev-vdW-DF2, 0.50 (55%) in r²SCAN+rVV10, 0.35 (39%) in optB88-vdW and 0.16 (18%) in RPBE. On average rev-vdW-DF2 put the 7 from the gas 0.56 eV (77%) too low, the 5 splittings on the surface 0.29 eV (31%) too low and the 3 recombinations 0.28 eV (22%) too high. In rev-vdW-DF2, 29 differences between them of over 0.2 eV (0.87 on average) were 58% off, and 86% had the right sign. So rev-vdW-DF2 missed our pass mark (0.2 eV and 25%, with differences under 50% off and 85% right in sign). RPBE met it. Trends between faces are barely tested. No measured case had a halogen, a precursor or a large ligand, or was on Mo or a silicide.", "In all 26 whole reactions that were checked against tabulated enthalpies (of metal halides, carbonyls and RuO₄), all four methods put the way from the gaseous precursor to the film too far uphill, by a mean 1.6 to 1.9 eV a molecule (47% to 57% of the mean size). Their spread doesn't show this error, and how it's shared among the steps is unknown.", "That check is of clean faces. Among spectators only two values were checked, water's binding among O on Ru and CO's barrier to burning among O on Rh (with 0.44 of a layer, against the measured 0.5), and the mean absolute error was 0.18 eV (20% of the mean size) in rev-vdW-DF2, 0.33 (37%) in r²SCAN+rVV10, 0.18 (21%) in optB88-vdW and 0.27 (30%) in RPBE. These are too few for a pass.", "A lower arrangement may exist. A fragment that is no step's reactant has seldom had such a start.", "Of 161 random states and tops on covered faces, a search twice as long from another seed found one lower by over 0.1 eV for 29 (18%), by 1.12 eV at most, and only a higher one for 25. It found one for 1 of the 2 that had none.", "In 14 random cases with no spin in the narrower cells, VASP's r²SCAN+rVV10 gave the saddles' heights over their two ends within 0.008 eV of this program's on average (1.0% of their mean size), and 0.04 eV at worst."], "outcome": "The top is a saddle that was converged on DFT's forces, with a negative curvature along its mode. DFT relaxations from its two sides gave the structures before and after it. Those could stop at 0.05 eV/Å, so either may be a shelf and no true minimum.", "top_above_the_reactants_eV": {"covered": {"rev-vdW-DF2": 0.27, "r²SCAN+rVV10": 0.36, "optB88-vdW": 0.28, "RPBE": 0.05, "range": "0.31 eV, 129% of their mean size (0.09 eV without RPBE)"}, "clean": {"rev-vdW-DF2": 0.41, "r²SCAN+rVV10": 0.51, "optB88-vdW": 0.42, "RPBE": 0.37}}, "top_above_the_free_molecule_eV": {"covered": {"rev-vdW-DF2": -0.92, "r²SCAN+rVV10": -0.99, "optB88-vdW": -0.97, "RPBE": -0.27, "range": "0.72 eV, 91% of their mean size (0.07 eV without RPBE)", "signs": "agree"}, "clean": {"rev-vdW-DF2": -0.92, "r²SCAN+rVV10": -0.94, "optB88-vdW": -0.97, "RPBE": -0.2}}, "top_above_the_products_eV": {"covered": {"rev-vdW-DF2": 0.16, "r²SCAN+rVV10": 0.22, "optB88-vdW": 0.14, "RPBE": 0.19, "range": "0.08 eV, 45% of their mean size (0.08 eV without RPBE)"}, "clean": {"rev-vdW-DF2": 0.07, "r²SCAN+rVV10": 0.18, "optB88-vdW": 0.03, "RPBE": 0.04}}, "reaction_energy_eV": {"covered": {"rev-vdW-DF2": 0.11, "r²SCAN+rVV10": 0.14, "optB88-vdW": 0.14, "RPBE": -0.14, "range": "0.28 eV, 211% of their mean size (0.03 eV without RPBE)", "signs": "differ, but only by RPBE's"}, "clean": {"rev-vdW-DF2": 0.34, "r²SCAN+rVV10": 0.33, "optB88-vdW": 0.38, "RPBE": 0.33}}, "rise_of_the_top_from_the_clean_face_eV": {"rev-vdW-DF2": 0.0, "r²SCAN+rVV10": -0.05, "optB88-vdW": 0.0, "RPBE": -0.07, "range": "0.07 eV, of values near zero (0.05 eV without RPBE)", "signs": "too near zero to tell"}, "rates": {"about": "By transition-state theory, at kT/h over the highest in free energy of the top and the two sides, with no tunnelling, diffusion or count of equivalent paths. Where two fragments meet, a constant is per site, and is to be multiplied by both coverages. The adsorbate's atoms vibrate harmonically on a rigid slab, with imaginary modes and those under 50 cm⁻¹ raised to that, which understates the entropy of what is loosely bound. They leave out the layer's own vibrations and the entropy of its arrangements.", "°C": [200, 300, 400], "forward": {"rev-vdW-DF2_zero_point_change_to_the_top_eV": -0.02, "rev-vdW-DF2_prefactor_over_the_top_at_300_°C_per_s": "1.8e+13", "log10_rate_constant_per_s": {"rev-vdW-DF2": [10.6, 11.1, 11.4], "r²SCAN+rVV10": [9.6, 10.3, 10.7], "optB88-vdW": [10.5, 11.0, 11.4], "RPBE": [13.0, 13.0, 13.1], "range": [3.4, 2.7, 2.4], "range_without_RPBE": [1.0, 0.8, 0.7]}}, "backward": {"rev-vdW-DF2_zero_point_change_to_the_top_eV": 0.0, "rev-vdW-DF2_prefactor_over_the_top_at_300_°C_per_s": "2.1e+12", "log10_rate_constant_per_s": {"rev-vdW-DF2": [10.7, 11.0, 11.2], "r²SCAN+rVV10": [10.0, 10.4, 10.7], "optB88-vdW": [10.9, 11.2, 11.3], "RPBE": [10.4, 10.7, 11.0], "range": [0.9, 0.8, 0.6], "range_without_RPBE": [0.9, 0.8, 0.6]}}, "from_the_gas": {"about": "Of an ideal gas that is trapped at every collision, and then either leaves or takes this step, on 15 sites a nm².", "collisions_per_site_and_s_at_10_Pa": [8400.0, 7600.0, 7000.0], "log10_chance_per_collision": {"rev-vdW-DF2": [0.0, 0.0, 0.0], "r²SCAN+rVV10": [0.0, 0.0, 0.0], "optB88-vdW": [0.0, 0.0, 0.0], "RPBE": [-1.6, -1.9, -2.1], "range": [1.6, 1.9, 2.1], "range_without_RPBE": [0.0, 0.0, 0.0]}}}, "in_rev-vdW-DF2": {"apart": {"Al(CH3)2Cl*": "Al to 1 Al; Cl to 1 Al", "Al(CH3)2*": "Al to 3 Al", "Cl*": "Cl to 1 Al"}, "along_the_path": {"before": {"eV_against_the_top_on_the_structures_mesh": -0.16, "parting_Al1–Cl10_Å": 2.44, "bonded": "Al to 1 Al; Cl to 1 Al"}, "top": {"eV_against_the_top_on_the_structures_mesh": 0.0, "parting_Al1–Cl10_Å": 3.36, "bonded": "Al to 2 Al; Cl to 1 Al"}, "after": {"eV_against_the_top_on_the_structures_mesh": 0.0, "parting_Al1–Cl10_Å": 3.8, "bonded": "Al to 2 Al; Cl to 1 Al"}}, "at_the_top": {"bonds_to_the_slab_Å": {"Al1–Al(l)": [2.69, 2.92], "Cl10–Al(l)": [2.17]}, "own_bonds_Å": {"Al1–C2": 1.98, "Al1–C6": 1.97}, "bader_charge_e": -0.52, "bader_charges_e": {"Al1": 1.75, "C2": -0.72, "C6": -0.71, "Cl10": -0.82}, "work_function_eV": {"the_layer_alone": 4.32, "with_it": 4.61}, "wavenumbers_cm-1": "35i 37 47 51 75 84 86 105 124 138 206 288 542 580 582 633 655 700 1156 1167 1385 1390 1392 1395 2918 2920 2991 2993 3001 3007", "structure_Å": "Al1 0.00 0.00 4.98; C2 0.22 -1.83 5.69; H3 0.71 -1.74 6.67; H4 -0.76 -2.32 5.86; H5 0.83 -2.50 5.07; C6 -0.39 1.49 6.22; H7 -0.90 2.34 5.74; H8 -1.03 1.13 7.04; H9 0.55 1.86 6.66; Cl10 3.33 0.16 5.43; Al(l) 0.87 0.75 2.55; Al(l) -2.02 0.17 2.88; Al(l) 3.55 0.39 3.28"}}, "doubts": ["Some of these results are doubtful; see the notes after them."], "notes_on_the_results": {"doubts": ["Cl* moves distant atoms of the slab or the layer by up to 0.68 Å, so its energy may include a change of the face itself.", "The top moves distant atoms of the slab or the layer by up to 0.64 Å, so its energy may include a change of the face itself."]}, "run_times": ["a search for a fragment's layers with the learned potential PET-MAD (116 atoms): 3,541 s on 16 vCPUs (AMD EPYC).", "anneals by molecular dynamics, and relaxations with a learned potential, and not DFT (111 atoms): 121 s on one shared H100.", "relaxations with a learned potential, and not DFT (111 atoms): 2 s on one shared H100.", "rev-vdW-DF2 relaxation of a slab in our DFT code, 8 runs (111 atoms): 81 to 1,040 s each on 16 vCPUs (AMD EPYC, Intel Xeon).", "rev-vdW-DF2 single point on a slab in our DFT code, with a search for lower electronic states, 4 runs (111 to 121 atoms): 62 to 439 s each on 16 vCPUs (AMD EPYC, Intel Xeon).", "a search for a fragment's poses with the learned potential PET-MAD (121 atoms): 1,007 s on 16 vCPUs (AMD EPYC).", "a search for a step's saddles with the learned potential PET-MAD (121 atoms): 1,289 s on 16 vCPUs (AMD EPYC).", "rev-vdW-DF2 search for a saddle and its ends in our DFT code, with the learned potential PET-MAD choosing the steps (121 atoms): 2,172 s on 16 vCPUs (AMD EPYC).", "r²SCAN+rVV10 single point on a slab in our DFT code, with a search for lower electronic states, 2 runs (111 to 121 atoms): 134 to 376 s each on 16 vCPUs (AMD EPYC, Intel Xeon).", "optB88-vdW single point on a slab in our DFT code, with a search for lower electronic states, 2 runs (111 to 121 atoms): 56 to 96 s each on 16 vCPUs (AMD EPYC, Intel Xeon).", "RPBE single point on a slab in our DFT code, with a search for lower electronic states, 2 runs (111 to 121 atoms): 50 to 63 s each on 16 vCPUs (AMD EPYC, Intel Xeon).", "rev-vdW-DF2 force constants of an adsorbate by finite differences in our DFT code, 2 runs (121 atoms): 993 to 1,210 s each on 16 vCPUs (AMD EPYC)."]}